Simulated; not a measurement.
{"formula": "Tl2BeSiTe4", "space_group": "I-42m", "property": "effective masses", "method": {"name": "r²SCAN+rVV10 without spin–orbit coupling or phonons, as the bare bands' conductivity masses, averaged over each edge's carriers at 300 K", "program": "The DFT code and BoltzTraP2 26.3.1", "known_error": "Without spin–orbit coupling, masses in compounds of Tl, Pb, Bi, Po or At can be far off, and in our tests on two lead chalcogenides were about four times the measured ones or more."}, "notes": ["A carrier's mass is the harmonic mean over directions.", "The distance to the next band is the least at one k-point, among the states within 0.1 eV of the edge.", "Spin–orbit coupling on its heavy atoms can change the masses markedly.", "Coordinates of k are in the reciprocal axes of the conventional cell.", "The remaining notes are on the crystal's structure and ground state.", "The ground state's two gaps alone don't show whether spin–orbit coupling has inverted the bands.", "Without spin–orbit coupling, a narrow gap in r²SCAN+rVV10 of a compound of Sb, Te, Hg or Tl can be too wide as well as too narrow.", "With spin–orbit coupling a gap in r²SCAN+rVV10 is usually too narrow, unless the bands are inverted, so it needn't be nearer the real one than the gap without."], "caution": "Some of these results are doubtful; see the notes after them.", "values": {"electron_mass_mₑ": 0.45, "electron_masses_by_direction_mₑ": {"in the ab plane": 0.44, "along c": 0.45}, "electron_density_of_states_mass_mₑ": 0.44, "effective_density_of_conduction_states_at_300_K_per_cm3": 7.3e+18, "conduction_bottom_at": "zone-boundary point k = (1, 0, 0)", "distance_to_the_next_conduction_band_eV": 1.22, "hole_mass_mₑ": 0.57, "hole_masses_by_direction_mₑ": {"in the ab plane": 0.41, "along c": 2.2}, "hole_density_of_states_mass_mₑ": 1.1, "effective_density_of_valence_states_at_300_K_per_cm3": 2.8e+19, "valence_top_at": "near k = (0, 0, 0.69)", "distance_to_the_next_valence_band_eV": 0.18}, "structure": {"cell": {"a": 8.444, "c": 6.559}, "sites": [["Tl", "4c", 0, 0.5, 0], ["Be", "2a", 0, 0, 0], ["Si", "2b", 0, 0, 0.5], ["Te", "8i", 0.1597, 0.1597, 0.2463]], "relaxed_in": "r²SCAN+rVV10", "starting_structure": "a calculated one, made by putting other elements into a structure from the Materials Project or the Crystallography Open Database and relaxing it with the learned potential PET-OMat"}, "ground_state": {"method": "r²SCAN+rVV10", "program": "dft", "energy_above_hull_meV_per_atom": 10, "magnetic_order": "none"}, "notes_on_the_results": {"notes": ["Spin–orbit coupling may invert these bands, which would make these masses false."]}, "run_times": {"this_property": ["r²SCAN+rVV10 single point with band energies (8 atoms, 96 k-points, bands at 36 k-points): 22 s on 4 vCPUs (Intel Xeon).", "r²SCAN+rVV10 single point with band energies, 5 runs (8 atoms, 96 k-points): from 7 s (bands at 94 k-points) to 26 s (bands at 320 k-points) on 16 vCPUs, summing to 93 s.", "BoltzTraP2, band interpolation and Boltzmann transport (8 atoms, 3 bands, 527 irreducible k-points): 11 s on 4 vCPUs (Intel Xeon).", "Together these used 27 vCPU-minutes."]}}